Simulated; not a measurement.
{"title": "N in place of Si, by its depth in Si(001)-2×1, calculated in a cell of four dimers", "sort": "surface segregation", "process": "epitaxy on Si from the vapour, or its doping, pretreatment or contamination", "equation": "N (deep) + Si (shallow) → N (shallow) + Si (deep)", "surface": "Si(001)-2×1, calculated in a cell of four dimers: rows of dimers, four to a cell. It is clean.", "series": [{"series": "surface segregation, as the dopant changes (crystal: Si; face: (001)-2×1 in a cell of four dimers; cover: none)", "what_changes": "the dopant", "here": "N"}, {"series": "surface segregation, as the face changes (dopant: N; crystal: Si; cover: none)", "what_changes": "the face", "here": "(001)-2×1 in a cell of four dimers"}], "method": {"slab": "The slab has 14 atomic layers, and was built at the bulk's r²SCAN+rVV10 lattice constants. Its lowest two layers are held, as is the underside's ending of H. The top's reconstruction and cover were chosen, and weren't tested against others. The dopant was relaxed from the lattice's sites, and from those with four neighbours in the lattice also with one bond stretched. No other form, such as an interstitial, was searched for. For this record DFT relaxed all but the 32 held atoms of the slab's 128 (Si₁₁₁NH₁₆), in a periodic cell of 10.87 by 10.87 Å at 90° (1.18 nm²) that is 32.5 Å high.", "dft": "Plane-wave PAW DFT in our DFT code, with a cutoff of 510 eV (around which the plane waves fade out), a 2×2 mesh of k-points shifted from Γ by 0.5 and 0.5 of a step, Gaussian smearing of 0.02 eV and a dipole correction. Structures were converged on r²SCAN+rVV10's own forces, to 0.03 eV/Å unless a doubt says otherwise, by our optimiser, in which a learned potential only chooses the next point. Each energy is then a single point with a search for lower electronic states, magnetic ones included. The values in HSE06-D3(BJ), rev-vdW-DF2 and RPBE are such single points on r²SCAN+rVV10's structures, and not those methods' own minima or saddles. RPBE has no dispersion term, so can put a state that dispersion binds, as it does a large adsorbed molecule, far too high. The values on a finer k-mesh are single points on the same structures.", "search": "Each slab was relaxed by DFT from the built lattice, with no search for rebuilt forms, so a lower form may exist.", "warnings": "The optimiser's points go through the program's interface for dynamics, which can warn of a trajectory's energy whenever the search jumps to an unrelated structure. A real change of electronic state at a given structure shows against its single point, and is then listed as a doubt."}, "known_errors": ["This sort of step missed our check against measurements. Against 6 measured segregation enthalpies on Si(001) and Ge(001), r²SCAN+rVV10 was off by 0.29 eV on average (53% of their mean size), and too low in 4. On the same structures the error was 0.30 eV (53%) in HSE06-D3(BJ), 0.26 eV (47%) in rev-vdW-DF2, 0.28 eV (51%) in RPBE. Of 9 differences over 0.3 eV between those cases, r²SCAN+rVV10 had the right sign in 8, and was off by 0.39 eV (72%) on average. The references are all one laboratory's, from growth that may not have reached equilibrium, and no compound was checked.", "On our structures, mostly of non-metals, VASP's single points repeated 133 of r²SCAN+rVV10's barriers to 0.008 eV on average (1% of their mean size), and 159 reaction energies to 0.012 eV (1%). A finer k-mesh moved such values by under 0.01 eV on average (under 1%), and by 0.17 eV at most.", "Segregation energies can depend more on the k-mesh than that average, where the dopant gives a carrier. A dopant can also give its carrier to the surface's own states, and its energy then needn't have levelled off by the deep reference's layer.", "Energies are electronic ones, extrapolated to no smearing, with no zero-point, thermal or entropy terms and no spin–orbit coupling. They hold for this slab and coverage, and the slab's size wasn't varied for this case."], "doubts": ["Some of these results are doubtful; see the notes after them."], "values": [{"quantity": "segregation energy to the top atomic layer", "definition": "The neutral slab's energy with the N atom there, less that with it in the ninth atomic layer, so it's negative where the shallower site is favoured. There is one N atom to 118 Å² of the face, so neither state is the dilute bulk's. A state whose carrier was spread out was also relaxed from the structure and moments of one in which it's trapped.", "eV": {"r²SCAN+rVV10": -2.38, "HSE06-D3(BJ)": -2.25, "rev-vdW-DF2": -2.14, "RPBE": -2.14, "r²SCAN+rVV10 on a finer k-mesh": -2.37}, "agreement": "The slab's 3 methods with dispersion agree on the sign, and span 0.24 eV, or 10% of r²SCAN+rVV10's value. RPBE, without dispersion, has the same sign as r²SCAN+rVV10."}, {"quantity": "segregation energy to the second atomic layer", "definition": "As for the value before, at this site.", "eV": {"r²SCAN+rVV10": -1.2, "HSE06-D3(BJ)": -1.07, "rev-vdW-DF2": -1.19, "RPBE": -1.13, "r²SCAN+rVV10 on a finer k-mesh": -1.16}, "agreement": "The slab's 3 methods with dispersion agree on the sign, and span 0.13 eV, or 11% of r²SCAN+rVV10's value. RPBE, without dispersion, has the same sign as r²SCAN+rVV10."}, {"quantity": "segregation energy to the third atomic layer (between the dimer rows)", "definition": "As for the value before, at this site.", "eV": {"r²SCAN+rVV10": 0.16, "HSE06-D3(BJ)": 0.22, "rev-vdW-DF2": 0.11, "RPBE": 0.06, "r²SCAN+rVV10 on a finer k-mesh": 0.17}, "agreement": "The slab's 3 methods with dispersion agree on the sign, and span 0.11 eV, or 69% of r²SCAN+rVV10's value. RPBE, without dispersion, has the same sign as r²SCAN+rVV10."}, {"quantity": "segregation energy to the third atomic layer (under a dimer row)", "definition": "As for the value before, at this site.", "eV": {"r²SCAN+rVV10": -1.46, "HSE06-D3(BJ)": -1.34, "rev-vdW-DF2": -1.51, "RPBE": -1.45, "r²SCAN+rVV10 on a finer k-mesh": -1.39}, "agreement": "The slab's 3 methods with dispersion agree on the sign, and span 0.17 eV, or 12% of r²SCAN+rVV10's value. RPBE, without dispersion, has the same sign as r²SCAN+rVV10."}, {"quantity": "segregation energy to the fourth atomic layer (between the dimer rows)", "definition": "As for the value before, at this site.", "eV": {"r²SCAN+rVV10": -0.03, "HSE06-D3(BJ)": 0.11, "rev-vdW-DF2": -0.06, "RPBE": -0.11, "r²SCAN+rVV10 on a finer k-mesh": -0.01}, "agreement": "The slab's 3 methods with dispersion disagree on the sign, and span 0.17 eV."}, {"quantity": "segregation energy to the fourth atomic layer (under a dimer row)", "definition": "As for the value before, at this site.", "eV": {"r²SCAN+rVV10": -1.62, "HSE06-D3(BJ)": -1.31, "rev-vdW-DF2": -1.45, "RPBE": -1.5, "r²SCAN+rVV10 on a finer k-mesh": -1.6}, "agreement": "The slab's 3 methods with dispersion agree on the sign, and span 0.31 eV, or 19% of r²SCAN+rVV10's value. RPBE, without dispersion, has the same sign as r²SCAN+rVV10."}, {"quantity": "segregation energy to the sixth atomic layer", "definition": "As for the value before, at this site.", "eV": {"r²SCAN+rVV10": 0.0, "HSE06-D3(BJ)": 0.14, "rev-vdW-DF2": -0.19, "RPBE": -0.09, "r²SCAN+rVV10 on a finer k-mesh": 0.03}, "agreement": "The slab's 3 methods with dispersion disagree on the sign, and span 0.33 eV."}], "notes": ["HSE06-D3(BJ)'s values are less sure, since the program warned of the state “N in the top atomic layer”, the state “N in the second atomic layer”, the state “N in the third atomic layer (between the dimer rows)”, the state “N in the third atomic layer (under a dimer row)”, the state “N in the fourth atomic layer (between the dimer rows)”, the state “N in the fourth atomic layer (under a dimer row)”, the state “N in the sixth atomic layer” and the state “N in the ninth atomic layer” (dispersion reference change).", "In HSE06-D3(BJ) the total moment of 4 of the states doesn't fit the number of electrons, since levels are partly filled over the k-points. A state with a gap may lie lower in that method.", "In r²SCAN+rVV10 on a finer k-mesh the atoms' moments differ much from r²SCAN+rVV10's in the state “N in the fourth atomic layer (under a dimer row)”."], "states": {"about": "All of these are r²SCAN+rVV10's, unless a key names another method. An atom's number is its place in the cell, and a bonded neighbour is any atom within about 1.3 times the sum of the covalent radii, which at a saddle can be a mere contact. Bader's charges are left out where their basins were doubtful, and on a slab with covalent bonds between like atoms, where their signs can mislead. Löwdin's are on another scale, and are too positive by the electrons that their orbitals miss, as their mean shows. Atoms' moments are Hirshfeld's. A slab's gap and edges are those of the whole thin slab at its k-points, surface states and underside included, so they aren't the material's own. Those points omit Γ, so they can overstate even the slab's gap, and serve only to compare states. The dipole is the whole cell's, and is positive where its positive end is on top.", "each": [{"state": "N in the top atomic layer", "formula": "Si₁₁₁NH₁₆", "forms_relaxed_by_dft": 2, "bonded_neighbours_Å": {"N6": "Si8 1.79, Si12 1.83, Si13 1.83"}, "loewdin_charges_e": {"N6": -0.86, "mean of all atoms": 0.04}, "moments_muB": {"cell": 1.0, "Si8": 0.51}, "gap_eV": {"r²SCAN+rVV10": 0.5, "HSE06-D3(BJ)": 0.82}, "band_edges_from_the_vacuum_eV": {"r²SCAN+rVV10": {"highest_filled": -5.13, "lowest_empty": -4.62}, "HSE06-D3(BJ)": {"highest_filled": -5.28, "lowest_empty": -4.46}}, "dipole_e_Å": -0.12, "positions_Å": "N6 5.99 5.99 23.78; Si8 7.22 7.23 24.20; Si12 6.76 4.43 23.22; Si13 4.43 6.76 23.22"}, {"state": "N in the second atomic layer", "formula": "Si₁₁₁NH₁₆", "forms_relaxed_by_dft": 7, "bonded_neighbours_Å": {"N12": "Si6 1.79, Si4 1.81, Si20 1.83"}, "loewdin_charges_e": {"N12": -0.86, "mean of all atoms": 0.04}, "gap_eV": {"r²SCAN+rVV10": 0.0, "HSE06-D3(BJ)": 0.0}, "dipole_e_Å": -0.1, "positions_Å": "Si4 8.12 3.68 23.27; Si6 6.04 5.70 23.56; N12 6.34 3.95 23.40; Si20 5.40 2.85 22.28"}, {"state": "N in the third atomic layer (between the dimer rows)", "formula": "Si₁₁₁NH₁₆", "forms_relaxed_by_dft": 3, "bonded_neighbours_Å": {"N20": "Si9 1.82, Si27 1.84, Si26 1.84"}, "loewdin_charges_e": {"N20": -0.86, "mean of all atoms": 0.04}, "moments_muB": {"cell": 1.0, "Si12": 0.46}, "gap_eV": {"r²SCAN+rVV10": 0.31, "HSE06-D3(BJ)": 0.64}, "band_edges_from_the_vacuum_eV": {"r²SCAN+rVV10": {"highest_filled": -5.18, "lowest_empty": -4.87}, "HSE06-D3(BJ)": {"highest_filled": -5.33, "lowest_empty": -4.69}}, "dipole_e_Å": -0.17, "positions_Å": "Si9 4.11 1.47 22.73; N20 5.13 2.43 21.55; Si26 6.51 1.52 20.73; Si27 4.25 3.81 20.72"}, {"state": "N in the third atomic layer (under a dimer row)", "formula": "Si₁₁₁NH₁₆", "forms_relaxed_by_dft": 4, "bonded_neighbours_Å": {"N22": "Si28 1.90, Si30 1.90, Si12 2.00, Si14 2.00"}, "loewdin_charges_e": {"N22": -0.79, "mean of all atoms": 0.04}, "gap_eV": {"r²SCAN+rVV10": 0.0, "HSE06-D3(BJ)": 0.0}, "dipole_e_Å": -0.23, "positions_Å": "Si12 7.13 4.32 22.80; Si14 9.18 6.55 22.80; N22 8.15 5.44 21.49; Si28 9.31 4.28 20.53; Si30 6.99 6.60 20.53"}, {"state": "N in the fourth atomic layer (between the dimer rows)", "formula": "Si₁₁₁NH₁₆", "forms_relaxed_by_dft": 3, "bonded_neighbours_Å": {"N27": "Si21 1.83, Si35 1.83, Si38 1.83"}, "loewdin_charges_e": {"N27": -0.87, "mean of all atoms": 0.04}, "moments_muB": {"cell": 1.0, "Si20": 0.46}, "gap_eV": {"r²SCAN+rVV10": 0.34, "HSE06-D3(BJ)": 0.65}, "band_edges_from_the_vacuum_eV": {"r²SCAN+rVV10": {"highest_filled": -5.18, "lowest_empty": -4.84}, "HSE06-D3(BJ)": {"highest_filled": -5.31, "lowest_empty": -4.67}}, "dipole_e_Å": -0.21, "positions_Å": "Si21 2.98 5.17 21.55; N27 3.83 4.34 20.16; Si35 2.93 3.04 19.23; Si38 5.14 5.25 19.26"}, {"state": "N in the fourth atomic layer (under a dimer row)", "formula": "Si₁₁₁NH₁₆", "forms_relaxed_by_dft": 4, "bonded_neighbours_Å": {"N30": "Si22 1.81, Si38 1.82, Si40 1.82"}, "loewdin_charges_e": {"N30": -0.88, "mean of all atoms": 0.04}, "gap_eV": {"r²SCAN+rVV10": 0.0, "HSE06-D3(BJ)": 0.0}, "dipole_e_Å": -0.13, "positions_Å": "Si22 7.94 5.67 21.36; N30 7.02 6.58 20.10; Si38 5.70 5.62 19.28; Si40 7.98 7.90 19.28"}, {"state": "N in the sixth atomic layer", "formula": "Si₁₁₁NH₁₆", "forms_relaxed_by_dft": 4, "bonded_neighbours_Å": {"N44": "Si52 1.98, Si54 2.01, Si38 2.02, Si36 2.04"}, "loewdin_charges_e": {"N44": -0.74, "mean of all atoms": 0.04}, "gap_eV": {"r²SCAN+rVV10": 0.0, "HSE06-D3(BJ)": 0.0}, "dipole_e_Å": -0.46, "positions_Å": "Si36 7.93 2.87 18.93; Si38 5.61 5.23 18.91; N44 6.77 4.06 17.74; Si52 5.63 2.91 16.59; Si54 7.96 5.25 16.63"}, {"state": "N in the ninth atomic layer", "formula": "Si₁₁₁NH₁₆", "forms_relaxed_by_dft": 3, "bonded_neighbours_Å": {"N70": "Si59 1.83, Si76 1.84, Si77 1.84"}, "loewdin_charges_e": {"N70": -0.86, "mean of all atoms": 0.04}, "moments_muB": {"cell": 1.0, "Si62": 0.47}, "gap_eV": {"r²SCAN+rVV10": 0.32, "HSE06-D3(BJ)": 0.64}, "band_edges_from_the_vacuum_eV": {"r²SCAN+rVV10": {"highest_filled": -5.19, "lowest_empty": -4.87}, "HSE06-D3(BJ)": {"highest_filled": -5.31, "lowest_empty": -4.67}}, "dipole_e_Å": -0.16, "positions_Å": "Si59 4.28 4.28 14.70; N70 5.16 5.16 13.36; Si76 6.51 4.25 12.49; Si77 4.25 6.51 12.49"}]}, "notes_on_the_results": {"doubts": ["As DFT relaxed the state “N in the fourth atomic layer (under a dimer row)”, Si7–Si24 formed.", "The slab is bonded otherwise in the state “N in the top atomic layer” than in “N in the ninth atomic layer” (Si62–Si70 formed), so the energy between them includes that rebuilding.", "The slab is bonded otherwise in the state “N in the second atomic layer” than in “N in the ninth atomic layer” (Si4–Si22 and Si62–Si70 formed, and N12–Si22 parted), so the energy between them includes that rebuilding.", "The slab is bonded otherwise in the state “N in the third atomic layer (between the dimer rows)” than in “N in the ninth atomic layer” (Si62–Si70 formed, and Si12–N20 parted), so the energy between them includes that rebuilding.", "The slab is bonded otherwise in the state “N in the third atomic layer (under a dimer row)” than in “N in the ninth atomic layer” (Si6–Si24 and Si62–Si70 formed), so the energy between them includes that rebuilding.", "The slab is bonded otherwise in the state “N in the fourth atomic layer (between the dimer rows)” than in “N in the ninth atomic layer” (Si62–Si70 formed, and Si20–N27 parted), so the energy between them includes that rebuilding.", "The slab is bonded otherwise in the state “N in the fourth atomic layer (under a dimer row)” than in “N in the ninth atomic layer” (Si7–Si24 and Si62–Si70 formed, and Si24–N30 parted), so the energy between them includes that rebuilding.", "The slab is bonded otherwise in the state “N in the sixth atomic layer” than in “N in the ninth atomic layer” (Si62–Si70 formed), so the energy between them includes that rebuilding.", "In the state “N in the second atomic layer”, N12–Si22 has opened to 3.13 Å, so the dopant doesn't have all of that site's bonds."]}, "run_times": ["r²SCAN+rVV10 relaxation in our DFT code, with the learned potential PET-MAD choosing the steps, 30 runs (128 atoms): 236 to 1,423 s each on 16 vCPUs (AMD EPYC, Intel Xeon).", "r²SCAN+rVV10 single point in our DFT code, with a search for lower electronic states, 30 runs (128 atoms): 158 to 614 s each on 16 vCPUs (AMD EPYC, AMD EPYC 9755, Intel Xeon, Intel Xeon Platinum 8488C).", "rev-vdW-DF2 single point in our DFT code, with a search for lower electronic states, 8 runs (128 atoms): 73 to 304 s each on 16 vCPUs (AMD EPYC, Intel Xeon).", "RPBE single point in our DFT code, with a search for lower electronic states, 8 runs (128 atoms): 61 to 254 s each on 16 vCPUs (AMD EPYC, Intel Xeon, Intel Xeon Platinum 8259CL).", "HSE06-D3(BJ) single point in our DFT code, with a search for lower electronic states, 5 runs (128 atoms): 19 to 23 s each on one H100.", "r²SCAN+rVV10 single point in our DFT code, with a search for lower electronic states, 8 runs (128 atoms): 200 to 514 s each on 32 vCPUs (AMD EPYC).", "HSE06-D3(BJ) single point in our DFT code, with a search for lower electronic states, 3 runs (128 atoms): 585 to 959 s each on 16 vCPUs (AMD EPYC, Intel Xeon)."]}